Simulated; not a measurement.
{"formula": "Ca6Ge2N", "space_group": "P2_1/c", "property": "Bader charges", "method": {"name": "r²SCAN, with Bader's analysis of the density", "program": "our DFT code", "known_error": "In our tests on over 100 crystals, our DFT code's and VASP's mean charges of an element differed by 0.01 e in the median, and by about 0.3 e at most, in perchlorates, where our DFT code's match a calculation with all the electrons."}, "notes": ["A Bader charge is not an oxidation state: in a salt it's usually smaller, and in an alloy it also counts how the atoms share the space.", "Our own script averages the atoms' charges, and gives any maximum of the density on a bond between two like atoms of a non-metal or metalloid to those atoms.", "The remaining notes are on the crystal's structure and ground state.", "r²SCAN can choose the wrong magnetic order, or give one to a crystal that really has none."], "caution": "The crystal's structure or ground state is in some doubt; see the notes after the results.", "structure": {"cell": {"a": 6.815, "b": 7.091, "c": 11.819, "beta": 124.87}, "sites": [["Ca", "4e", 0.159, 0.0199, 0.2377], ["Ca", "4e", 0.2256, 0.7171, 0.0413], ["Ca", "4e", 0.3262, 0.186, 0.0418], ["Ge", "4e", 0.2641, 0.0568, 0.7493], ["N", "2a", 0, 0, 0]], "relaxed_in": "r²SCAN", "starting_structure": "a calculated one from the Alexandria database"}, "values": {"mean_charges_e": {"Ca": 1.3, "Ge": -2.61, "N": -2.05}, "mean_basin_volumes_Å3": {"Ca": 16.5, "Ge": 52.9, "N": 19.6}, "electrons_outside_the_atoms_per_formula_unit": 0.52}, "ground_state": {"method": "r²SCAN", "program": "our DFT code", "energy_above_hull_meV_per_atom": 0, "magnetic_order": "ferromagnetic", "kind_of_order_is_decided_in_this_method": false}, "notes_on_the_results": {"notes": ["The density has maxima away from the nuclei, whose 0.52 electrons per formula unit belong to no atom.", "The basins leave out 4% of the cell, where the density is under 0.001 electrons per bohr³ or belongs to no atom.", "The remaining notes are on the crystal's structure and ground state.", "The magnetic order is undecided, since a rougher run with opposed spins, which are slight within the atomic spheres, ended near or below parallel spins and wasn't followed up.", "In r²SCAN, a gap as narrow as this crystal's is often half the real one, or less."]}, "run_times": {"this_property": ["Our DFT code, r²SCAN single point with Bader charges (18 atoms, 90 k-points, spin-polarised): 51 s on 16 vCPUs (AMD EPYC)."]}}